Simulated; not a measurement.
{"formula": "Pd3PtCu", "space_group": "P2_1/m", "property": "Bader charges", "method": {"name": "r²SCAN, with Bader's analysis of the density", "program": "our DFT code", "known_error": "In our tests on over 100 crystals, our DFT code's and VASP's mean charges of an element differed by 0.01 e in the median, and by about 0.3 e at most, in perchlorates, where our DFT code's match a calculation with all the electrons."}, "notes": ["Sites are numbered by element in the order of the structure's list, and are given only where an element's atoms differ by 0.05 e or more.", "A Bader charge is not an oxidation state: in a salt it's usually smaller, and in an alloy it also counts how the atoms share the space.", "Our own script averages the atoms' charges, and gives any maximum of the density on a bond between two like atoms of a non-metal or metalloid to those atoms.", "Electrons between the atoms, as in an electride, count as an atom's unless the density has a maximum there.", "The values leave out spin–orbit coupling.", "The remaining notes are on the crystal's structure and ground state.", "The magnetic orders were compared without spin–orbit coupling, which is strong on Pt, and can change which is lowest."], "caution": "The crystal's structure or ground state is in some doubt; see the notes after the results.", "structure": {"cell": {"a": 4.717, "b": 4.513, "c": 7.193, "beta": 109.2}, "sites": [["Pd", "2e", 0.0365, 0.25, 0.4014], ["Pd", "2e", 0.4414, 0.25, 0.1978], ["Pd", "2e", 0.8318, 0.25, 0.9965], ["Pt", "2e", 0.6304, 0.25, 0.6052], ["Cu", "2e", 0.2293, 0.25, 0.8011]], "relaxed_in": "r²SCAN", "starting_structure": "a calculated one from the Alexandria database"}, "values": {"mean_charges_e": {"Pd": -0.03, "Pt": -0.23, "Cu": 0.33}, "charges_of_unlike_sites_e": {"Pd1": 0.0, "Pd2": -0.03, "Pd3": -0.07}, "mean_basin_volumes_Å3": {"Pd": 14.9, "Pt": 16.6, "Cu": 11.1}}, "ground_state": {"method": "r²SCAN", "program": "our DFT code", "energy_above_hull_meV_per_atom": 53, "magnetic_order": "ferromagnetic"}, "notes_on_the_results": {"notes": ["The remaining notes are on the crystal's structure and ground state.", "DFT often gives a metal weak moments that the real one lacks, so this one's may not be real."]}, "run_times": {"this_property": ["Our DFT code, r²SCAN single point with Bader charges (10 atoms, 648 k-points, spin-polarised): 82 s on 16 vCPUs (AMD EPYC)."]}}